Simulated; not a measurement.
{"formula": "SrCrP2O7", "space_group": "P2_1/c", "property": "band gap", "method": {"name": "HSE06, without phonons or spin–orbit coupling", "program": "dft", "known_error": "In our tests on 44 magnetic insulators of 3d metals, HSE06 missed the measured gap, mostly an edge of absorption, by 0.7 eV on average, and was usually too wide."}, "notes": ["Whether the gap is direct is judged in the zone of the magnetic cell, which is twice as large as the crystal's primitive cell and folds its bands.", "Excitations within a partly filled d shell can absorb light far below this gap.", "The remaining notes are on the crystal's structure and ground state.", "r²SCAN+U can choose the wrong magnetic order, or give one to a crystal that really has none."], "values": {"band_gap_eV": 4.55, "gap_type": "direct", "least_direct_gap_eV": 4.55, "sizes_of_the_largest_moments_within_atomic_spheres_μB": {"Cr": 3.1}}, "structure": {"cell": {"a": 5.441, "b": 8.302, "c": 13.639, "beta": 113.18}, "sites": [["Sr", "4e", 0.0081, 0.1574, 0.2215], ["Cr", "4e", 0.3206, 0.6448, 0.6108], ["P", "4e", 0.3285, 0.1973, 0.0141], ["P", "4e", 0.4072, 0.0389, 0.6612], ["O", "4e", 0.1244, 0.1815, 0.9013], ["O", "4e", 0.1842, 0.0616, 0.6995], ["O", "4e", 0.2577, 0.099, 0.0948], ["O", "4e", 0.3149, 0.1165, 0.5448], ["O", "4e", 0.3337, 0.6237, 0.7663], ["O", "4e", 0.3822, 0.6645, 0.472], ["O", "4e", 0.4748, 0.6351, 0.1498]], "relaxed_in": "r²SCAN+U (U = 1 eV on Cr)", "starting_structure": "a measured one from the Crystallography Open Database"}, "ground_state": {"method": "r²SCAN+U", "program": "dft", "energy_above_hull_meV_per_atom": 0, "band_gap_eV": 2.7, "magnetic_order": "antiferromagnetic"}, "run_times": {"this_property": ["HSE06 single point with band energies (88 atoms, 6 k-points, bands at 1 k-point, spin-polarised): 1.8 min on 32 vCPUs (AMD EPYC)."]}}